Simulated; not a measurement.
{"material": "amorphous Sc₀.₇Mg₀.₃O₁.₃₅ on monolayer WS₂", "family": "amorphous insulators on monolayer channels", "design": {"channel": "WS2", "host": "Sc", "guest": "Mg", "share": 0.3, "nitrogen": 0}, "what": "one cell of amorphous Sc₀.₇Mg₀.₃O₁.₃₅", "formula": "Mg14Sc34O65", "method": "Quenched from the melt with the learned potential PET-MAD, which also gave the vibrations, and relaxed with its cell in r²SCAN (our DFT code). The gap with vibrations is from one snapshot, so its difference from the gap at rest is noisy. A gap is at Γ. It passes over one filled level for every 20 anions, and up to as many empty ones that are spread over fewer than ten atoms. Our DFT code is version 0.2.0, and VASP is version 6.6.1, in our patched build r10. PET-MAD gives forces in two ways, as the gradient of its energy and by a quicker direct prediction, which needn't agree with it. This cell was quenched with the gradient, and the glasses in the method's own check against measurements with the direct forces. The optical permittivity is from r²SCAN in VASP.", "check_against_measurements": {"summary": "This method failed its check, against 20 barriers for holes by photoemission on MoS₂ and WS₂ of one or more layers. A change of insulator was 1.31 eV off (root mean square), where 0.5 was allowed and predicting no change gives 1.28. The values were 1.0 eV off, and the worst, one each of TiO₂ and ZnO, 2.5 eV. Three changes of channel on silica were 0.95 eV off, against 0.57. Six conduction edges by internal photoemission were from 0.4 eV too low to 1.4 eV too high. These figures are from before hydrogen was tethered to the anions in the melt. The channel's gap, which the barrier for electrons subtracts, is unchecked, as are the density, the permittivity and the bonds.", "properties": {}}, "caveats": ["By our own rule, a cell is partly crystallised if its cations' strongest Bragg peak is over half a perfect crystal's. Glassy ones have 0.15 to 0.4 of it, and some lie between.", "The hybrid's gaps of these glasses can miss those of real films by about 2 eV either way. Silica's is 9.9 eV against a measured 8.9 (Afanas'ev and Stesmans, 2000)."], "quench_ps": 13.8, "partly_crystallised": false, "density_g_cm3": 3.508, "optical_permittivity_zz": 3.843, "gap_ev": {"r2scan": 4.263, "hse06": 5.351, "dielectric_dependent_pbe0": 6.193, "dielectric_dependent_pbe0_with_vibrations": 5.957}, "cations": {"Mg": {"anions_around": 4.786, "median_bond_angstrom": 2.025}, "Sc": {"anions_around": 5.676, "median_bond_angstrom": 2.091}}, "largest_force_left_ev_angstrom": 0.037, "structure_from_learned_potential": {"lattice_angstrom": [[11.14, 0.0, 0.0], [0.0, 11.14, 0.0], [0.0, 0.0, 11.14]], "sites_fractional": [["Sc", 0.3514, 0.5689, 0.7688], ["Mg", 0.428, 0.5281, 0.4351], ["Sc", 0.5348, 0.4314, 0.9267], ["O", 0.2761, 0.2897, 0.625], ["O", 0.6641, 0.8741, 0.4909], ["O", 0.7902, 0.4732, 0.6502], ["Sc", 0.9695, 0.1042, 0.467], ["Sc", 0.1779, 0.5881, 0.0019], ["O", 0.1982, 0.3909, 0.3694], ["Sc", 0.4021, 0.6147, 0.1575], ["O", 0.7317, 0.3589, 0.358], ["O", 0.6749, 0.6286, 0.2332], ["Sc", 0.8212, 0.2297, 0.2516], ["Sc", 0.5343, 0.8192, 0.6341], ["Sc", 0.3693, 0.0785, 0.8671], ["O", 0.008, 0.0931, 0.8803], ["O", 0.3415, 0.6221, 0.9376], ["O", 0.3278, 0.1544, 0.39], ["O", 0.9086, 0.9395, 0.5463], ["O", 0.5244, 0.3968, 0.5361], ["O", 0.51, 0.6669, 0.5225], ["O", 0.7225, 0.5058, 0.9293], ["Sc", 0.9381, 0.7311, 0.9663], ["O", 0.2237, 0.1888, 0.8953], ["Sc", 0.8562, 0.6464, 0.2769], ["O", 0.957, 0.6846, 0.5533], ["O", 0.182, 0.5474, 0.7166], ["O", 0.5302, 0.9214, 0.794], ["Sc", 0.7976, 0.3506, 0.9655], ["Sc", 0.4674, 0.0263, 0.3566], ["O", 0.214, 0.2492, 0.1677], ["O", 0.4716, 0.1684, 0.7344], ["O", 0.0722, 0.866, 0.7709], ["Sc", 0.6469, 0.1373, 0.7843], ["Mg", 0.8787, 0.3063, 0.6758], ["O", 0.9718, 0.6188, 0.8259], ["O", 0.1134, 0.757, 0.0233], ["Sc", 0.1481, 0.1931, 0.7267], ["Sc", 0.208, 0.8345, 0.1716], ["Sc", 0.6271, 0.4453, 0.2289], ["Mg", 0.8014, 0.7746, 0.5515], ["Mg", 0.0451, 0.4638, 0.7981], ["Sc", 0.3747, 0.1234, 0.5704], ["O", 0.5481, 0.1121, 0.5028], ["O", 0.2514, 0.0591, 0.6871], ["O", 0.7077, 0.0706, 0.9535], ["O", 0.0168, 0.4071, 0.6037], ["Mg", 0.2868, 0.3254, 0.9872], ["O", 0.523, 0.1658, 0.2482], ["O", 0.7922, 0.0636, 0.183], ["Sc", 0.1022, 0.9434, 0.9389], ["Mg", 0.4456, 0.3428, 0.6965], ["O", 0.788, 0.1116, 0.4126], ["O", 0.3718, 0.3967, 0.849], ["O", 0.8749, 0.8161, 0.3284], ["Mg", 0.0684, 0.6984, 0.6903], ["Mg", 0.1657, 0.5787, 0.3336], ["O", 0.4626, 0.0494, 0.0146], ["Sc", 0.0838, 0.3551, 0.2479], ["Sc", 0.1877, 0.4317, 0.5514], ["O", 0.1282, 0.9897, 0.119], ["Mg", 0.3083, 0.7566, 0.453], ["O", 0.2698, 0.5776, 0.4828], ["O", 0.7486, 0.6215, 0.4492], ["O", 0.7291, 0.2145, 0.6386], ["O", 0.0926, 0.0026, 0.3907], ["O", 0.5427, 0.5394, 0.073], ["Sc", 0.5745, 0.1801, 0.0712], ["O", 0.6382, 0.2823, 0.8962], ["Sc", 0.7574, 0.9533, 0.316], ["O", 0.7704, 0.7359, 0.9014], ["Sc", 0.596, 0.7336, 0.3703], ["Mg", 0.0529, 0.2522, 0.9605], ["O", 0.5297, 0.5105, 0.7502], ["Sc", 0.1938, 0.0819, 0.2636], ["Sc", 0.691, 0.8934, 0.8815], ["O", 0.7034, 0.3178, 0.1259], ["O", 0.4445, 0.3093, 0.068], ["Sc", 0.2527, 0.8802, 0.6924], ["O", 0.1706, 0.7949, 0.5652], ["Mg", 0.4785, 0.9097, 0.1296], ["Mg", 0.9433, 0.9944, 0.7246], ["O", 0.5869, 0.9021, 0.2711], ["Mg", 0.792, 0.6001, 0.7895], ["O", 0.283, 0.9199, 0.8828], ["Sc", 0.6307, 0.5518, 0.6035], ["O", 0.9249, 0.251, 0.0823], ["O", 0.5786, 0.8058, 0.0099], ["O", 0.9327, 0.332, 0.8414], ["O", 0.1572, 0.7556, 0.3253], ["Sc", 0.3775, 0.2844, 0.2533], ["O", 0.6881, 0.7118, 0.6808], ["O", 0.4592, 0.4428, 0.2862], ["Sc", 0.6426, 0.2655, 0.4871], ["O", 0.9908, 0.2292, 0.3279], ["O", 0.1296, 0.4193, 0.9625], ["O", 0.4263, 0.6901, 0.3168], ["O", 0.2295, 0.5538, 0.1664], ["Sc", 0.9, 0.5217, 0.5099], ["O", 0.3825, 0.748, 0.7324], ["O", 0.9855, 0.5225, 0.3319], ["Mg", 0.7299, 0.0284, 0.5641], ["O", 0.9144, 0.906, 0.9807], ["O", 0.3946, 0.9176, 0.5344], ["Sc", 0.4174, 0.7989, 0.912], ["O", 0.332, 0.9607, 0.249], ["O", 0.7597, 0.9913, 0.736], ["O", 0.361, 0.7827, 0.0934], ["Sc", 0.0385, 0.8347, 0.4461], ["O", 0.9942, 0.1563, 0.637], ["Sc", 0.6869, 0.6536, 0.0417], ["Sc", 0.8734, 0.0691, 0.0226], ["O", 0.8695, 0.6385, 0.101]]}, "structure_after_r2scan": {"lattice_angstrom": [[10.683, 0.477, 0.103], [0.477, 11.507, 0.37], [0.103, 0.37, 11.233]], "sites_fractional": [["Sc", 0.3486, 0.5747, 0.788], ["Mg", 0.4101, 0.4736, 0.4144], ["Sc", 0.5774, 0.4422, 0.9096], ["O", 0.2666, 0.2852, 0.6385], ["O", 0.639, 0.911, 0.4862], ["O", 0.7857, 0.4908, 0.6429], ["Sc", 0.9531, 0.1076, 0.476], ["Sc", 0.1335, 0.5953, 0.0352], ["O", 0.2377, 0.3806, 0.3736], ["Sc", 0.3933, 0.609, 0.1268], ["O", 0.7506, 0.3636, 0.3452], ["O", 0.7106, 0.6195, 0.2077], ["Sc", 0.8257, 0.2288, 0.2429], ["Sc", 0.5258, 0.8299, 0.6335], ["Sc", 0.3774, 0.0699, 0.8677], ["O", 0.0169, 0.0977, 0.8959], ["O", 0.3127, 0.6294, 0.9506], ["O", 0.3093, 0.1357, 0.3985], ["O", 0.8923, 0.939, 0.5476], ["O", 0.5157, 0.4158, 0.5605], ["O", 0.4856, 0.7036, 0.5016], ["O", 0.7608, 0.513, 0.9255], ["Sc", 0.9431, 0.7573, 0.9227], ["O", 0.2391, 0.1972, 0.9114], ["Sc", 0.8786, 0.6649, 0.2452], ["O", 0.9542, 0.6828, 0.5398], ["O", 0.192, 0.5309, 0.7048], ["O", 0.514, 0.9092, 0.7994], ["Sc", 0.8423, 0.3512, 0.954], ["Sc", 0.4591, 0.9968, 0.3849], ["O", 0.2038, 0.2423, 0.1778], ["O", 0.4809, 0.1699, 0.7498], ["O", 0.0569, 0.8625, 0.7876], ["Sc", 0.6657, 0.1672, 0.774], ["Mg", 0.8731, 0.3256, 0.6633], ["O", 0.9808, 0.6235, 0.8131], ["O", 0.1067, 0.78, 0.0399], ["Sc", 0.1121, 0.1926, 0.7647], ["Sc", 0.2017, 0.8473, 0.1819], ["Sc", 0.628, 0.4443, 0.222], ["Mg", 0.7851, 0.7843, 0.5245], ["Mg", 0.0685, 0.4681, 0.8204], ["Sc", 0.3573, 0.1282, 0.579], ["O", 0.533, 0.1351, 0.5085], ["O", 0.2454, 0.0642, 0.7149], ["O", 0.6985, 0.0936, 0.9456], ["O", 0.008, 0.3963, 0.5538], ["Mg", 0.3004, 0.3342, 0.9836], ["O", 0.52, 0.1136, 0.2548], ["O", 0.7668, 0.0757, 0.1741], ["Sc", 0.1006, 0.9383, 0.9468], ["Mg", 0.426, 0.3322, 0.7013], ["O", 0.7773, 0.1166, 0.3993], ["O", 0.4021, 0.4052, 0.8519], ["O", 0.864, 0.8225, 0.3287], ["Mg", 0.0734, 0.6846, 0.6735], ["Mg", 0.1646, 0.5873, 0.334], ["O", 0.4731, 0.0415, 0.0187], ["Sc", 0.0953, 0.3579, 0.2773], ["Sc", 0.1846, 0.4261, 0.5552], ["O", 0.1189, 0.0116, 0.1182], ["Mg", 0.3004, 0.7307, 0.4793], ["O", 0.2656, 0.5688, 0.4756], ["O", 0.7321, 0.632, 0.4381], ["O", 0.7381, 0.2277, 0.6132], ["O", 0.0746, 0.9971, 0.3949], ["O", 0.5537, 0.5398, 0.0551], ["Sc", 0.581, 0.1603, 0.0887], ["O", 0.7007, 0.3126, 0.8534], ["Sc", 0.7344, 0.9629, 0.3139], ["O", 0.7669, 0.7503, 0.8787], ["Sc", 0.5879, 0.7032, 0.3413], ["Mg", 0.1104, 0.1795, 0.039], ["O", 0.5431, 0.5604, 0.7706], ["Sc", 0.1817, 0.0822, 0.2832], ["Sc", 0.6767, 0.9135, 0.8939], ["O", 0.7044, 0.3213, 0.112], ["O", 0.4453, 0.2952, 0.0898], ["Sc", 0.2402, 0.8914, 0.6978], ["O", 0.1633, 0.8007, 0.5748], ["Mg", 0.4724, 0.9077, 0.1361], ["Mg", 0.9275, 0.9855, 0.7153], ["O", 0.5821, 0.8726, 0.2727], ["Mg", 0.7929, 0.6143, 0.7725], ["O", 0.2803, 0.9191, 0.8961], ["Sc", 0.6125, 0.5682, 0.5997], ["O", 0.9355, 0.2352, 0.0801], ["O", 0.5794, 0.8013, 0.0142], ["O", 0.9735, 0.3331, 0.8121], ["O", 0.1573, 0.7566, 0.3312], ["Sc", 0.3838, 0.2542, 0.2633], ["O", 0.683, 0.721, 0.6565], ["O", 0.507, 0.3517, 0.3289], ["Sc", 0.6293, 0.2807, 0.4678], ["O", 0.0015, 0.2225, 0.3324], ["O", 0.1378, 0.4383, 0.9784], ["O", 0.4782, 0.5819, 0.2881], ["O", 0.2275, 0.5496, 0.1781], ["Sc", 0.8906, 0.5324, 0.4943], ["O", 0.3676, 0.7512, 0.7367], ["O", 0.9937, 0.5306, 0.3203], ["Mg", 0.7045, 0.044, 0.5601], ["O", 0.8844, 0.9164, 0.972], ["O", 0.3793, 0.9416, 0.5558], ["Sc", 0.4154, 0.7924, 0.9135], ["O", 0.3235, 0.9489, 0.2664], ["O", 0.7417, 0.0049, 0.736], ["O", 0.3626, 0.7804, 0.1107], ["Sc", 0.0266, 0.8385, 0.4472], ["O", 0.99, 0.14, 0.6448], ["Sc", 0.7035, 0.6509, 0.0264], ["Sc", 0.8654, 0.0751, 0.0199], ["O", 0.9194, 0.6467, 0.0733]]}, "run_times": ["r²SCAN and HSE06 on the channel in our DFT code, 2 runs (3 to 12 atoms): 22 to 28 s each on 16 vCPUs (AMD EPYC, Intel Xeon).", "melt and quench of the film with PET-MAD, 16 runs (139 atoms): 885 to 2,662 s each on 4 vCPUs (AMD EPYC, Intel Xeon).", "relaxation of the sheet on the film with PET-MAD and D3, 16 runs (175 atoms): 467 to 805 s each on 4 vCPUs (AMD EPYC).", "r²SCAN+rVV10 relaxation of the stack in our DFT code, 16 runs (175 atoms): 71 to 154 s each on 16 vCPUs (AMD EPYC, Intel Xeon).", "melt, quench and vibrations of the glass with PET-MAD, on its energy's gradient, 6 runs (113 atoms): 3,272 to 5,153 s each on 4 vCPUs (AMD EPYC, Intel Xeon).", "r²SCAN relaxation of the glass in our DFT code, 6 runs (113 atoms): 91 to 219 s each on 16 vCPUs (AMD EPYC).", "levels of the glass in our DFT code, once with HSE06 and twice with dielectric-dependent PBE0, 6 runs (113 atoms): 243 to 772 s each on 16 vCPUs (AMD EPYC, Intel Xeon)."]}